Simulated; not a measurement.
{"formula": "RbTlI2", "space_group": "R-3m", "property": "refractive index and optical absorption", "method": {"name": "r²SCAN+rVV10 by independent particles, moved to HSE06's gap, without excitons, local fields, phonons or spin–orbit coupling", "program": "dft", "known_error": "In our tests on 54 crystals with direct gaps over 1.2 eV, it missed the refractive index measured below the gap by 3% on average, while Abbe numbers were about a quarter too high, and absorption near the edge was often only half the measured."}, "notes": ["If p, d or f levels of Tl and I form a band edge, spin–orbit coupling mixes them, which can brighten a weak or forbidden transition, though not one that parity forbids, and can shrink the spread between polarisations.", "The onsets share the error of HSE06's gap. In our tests on ten halides of Tl or Pb, HSE06 without spin–orbit coupling missed the measured gap by 0.3 eV on average, either way.", "In our tests on five halides of Tl or Pb, HSE06's gap with the coupling was 0.4 to 1.0 eV narrower than the measured one.", "Coordinates of k are in the reciprocal axes of the conventional cell.", "The remaining notes are on the crystal's structure and ground state.", "Without spin–orbit coupling, the gap in r²SCAN+rVV10 of a halide of Tl or Pb is typically about 10% too narrow.", "With spin–orbit coupling a gap in r²SCAN+rVV10 is usually too narrow, so it needn't be nearer the real one than the gap without."], "caution": "Some of these results are doubtful; see the notes after them.", "structure": {"cell": {"a": 5.037, "c": 24.784}, "sites": [["Rb", "3a", 0, 0, 0], ["Tl", "3b", 0, 0, 0.5], ["I", "6c", 0, 0, 0.2462]], "relaxed_in": "r²SCAN+rVV10", "starting_structure": "a calculated one from the Alexandria database"}, "values": {"refractive_index_at_long_wavelengths": 1.99, "electronic_permittivity": 3.94, "refractive_index_at_589_nm": 2.07, "refractive_index_at_589_nm_by_polarisation": {"across c": 2.08, "along c": 2.05}, "birefringence_at_long_wavelengths": 0.018, "birefringence_at_589_nm": 0.023, "abbe_number": 16, "onset_of_direct_absorption_at_1_per_μm_eV": 4.05, "onset_above_band_gap_eV": 0.22, "onset_of_direct_absorption_at_10_per_μm_eV": 4.49, "direct_absorption_at_589_nm_per_μm": 0, "efficiency_of_an_ideal_solar_cell_0.5_μm_thick_by_direct_absorption_percent": 0.1}, "ground_state": {"method": "r²SCAN+rVV10", "program": "dft", "energy_above_hull_meV_per_atom": 18, "magnetic_order": "none"}, "notes_on_the_results": {"notes": ["Every transition is moved up by 0.42 eV, which makes the least direct gap 3.83 eV, as in HSE06. That is also its band gap.", "The transition across r²SCAN+rVV10's least direct gap, at the zone-boundary point k = (0, 0, 1.5), is weak: its Kane energy 2|p|²/m is 0.96 eV, as a mean over polarisations (0.00 across c and 2.9 along c). The first transition at that point whose mean Kane energy is 1 eV or more lies 0.61 eV higher.", "Some polarisation reaches 1 per μm at 3.87 eV, and at 4.27 eV all of them do, a spread of 0.40 eV. By axis, it is first reached at 4.27 eV across c and 3.87 eV along c.", "Up to 11 eV, the mean ε₂, smoothed by 0.1 eV, has peaks of 9.7 at 5.7 eV, 8.2 at 6.4 eV and 2.8 at 9.0 eV.", "Spin–orbit coupling, which is left out, narrows the least direct gap by 0.39 eV, and may move the onsets by as much."]}, "run_times": {"this_property": ["HSE06 single point with band energies (4 atoms, 32 k-points, bands at 2 k-points): 14 s on 16 vCPUs (Intel Xeon).", "r²SCAN+rVV10 single point with independent-particle optics (4 atoms, 108 k-points, 59 bands, k·p interpolation between the k-points): 23 s on 4 vCPUs (Intel Xeon).", "r²SCAN+rVV10 single point with independent-particle optics (4 atoms, 108 k-points, 1 k-point for the optics, 12 empty bands): 15 s on 4 vCPUs (Intel Xeon).", "Together these used 6.3 vCPU-minutes."]}}